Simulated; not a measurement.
{"formula": "Hf2RhGe2", "space_group": "C2/m", "property": "relaxed structure and formation energy", "method": {"name": "r²SCAN", "program": "dft", "known_error": "On alloys and other crystals with few anions or none in our tests, it missed measured formation enthalpies by 0.05 eV per atom and volumes by 1.5% on average. Its competing phases and elements may have used any of our builds. Put on one zero, their energies agreed within 0.13 meV per atom in nine of ten, but about one magnetic run in fifty ended in another state."}, "notes": ["A learned potential took the relaxation's first steps, and DFT finished it. No distortion of lower symmetry was looked for, except any that an order of spins or orbitals brings, so the crystal may be unstable against one.", "The values with spin–orbit coupling rest on a further run, with no atom moved. All the others leave it out.", "The hull is built from a list of measured and predicted phases of these elements, in the same method. Most of those were relaxed by a learned potential and then loosely by DFT, which in a few left the potential's cell as it was.", "In our tests the cohesive energies of 22 transition metals missed by 0.4 eV per atom on average, and a compound carries its elements' errors in proportion.", "The states at the Fermi level are averaged over about 0.1 eV.", "A label such as Hf1 counts that element's sites, in the structure's order.", "The formation energy is relative to hcp Hf, fcc Rh and diamond Ge.", "Our list of phases has no other structure of this formula, so none was compared."], "structure": {"cell": {"a": 10.1, "b": 4.028, "c": 9.563, "beta": 117.53}, "sites": [["Hf", "4i", 0.0054, 0, 0.1797], ["Hf", "4i", 0.1836, 0, 0.6032], ["Rh", "4i", 0.2826, 0, 0.1431], ["Ge", "4i", 0.3629, 0, 0.9304], ["Ge", "4i", 0.4683, 0, 0.6175]], "relaxed_in": "r²SCAN", "before_relaxation": {"source": "a calculated one from the Alexandria database", "space_group": "C2/m", "cell": {"a": 10.129, "b": 4.062, "c": 9.601, "beta": 117.25}, "sites": [["Hf", "4i", 0.0055, 0, 0.18], ["Hf", "4i", 0.1826, 0, 0.6036], ["Rh", "4i", 0.2832, 0, 0.1469], ["Ge", "4i", 0.3624, 0, 0.9312], ["Ge", "4i", 0.4659, 0, 0.6165]]}}, "values": {"formation_energy_eV_per_atom": -0.803, "energy_above_hull_meV_per_atom": 35, "cohesive_energy_eV_per_atom": 5.99, "band_gap_eV": 0.0, "states_at_fermi_level_per_eV_per_atom": 0.36, "unenhanced_sommerfeld_coefficient_mJ_per_K2_per_mol_of_atoms": 0.84, "density_g_per_cm3": 11.65, "volume_Å3_per_atom": 17.25, "magnetic_order": "none", "formation_energy_with_spin_orbit_eV_per_atom": -0.802, "band_gap_with_spin_orbit_eV": 0.0, "states_at_fermi_level_with_spin_orbit_per_eV_per_atom": 0.36, "dimensions_of_bonding": 3, "is_polar": false, "nearest_neighbours_Å": {"Rh–Ge": 2.4, "Hf–Ge": 2.72}, "neighbours": {"Hf1": "6 Ge (2 at 2.72, 2 at 2.87 and 2 at 2.94 Å), 4 Rh (2 at 2.92, 1 at 2.98 and 1 at 3.11 Å) and 5 Hf at 3.39 to 3.59 Å [1 more Ge at 3.36 Å]", "Hf2": "6 Ge at 2.80 to 3.01 Å, 2 Rh at 3.05 Å and 7 Hf at 3.30 to 3.59 Å", "Rh": "4 Ge (2 at 2.40, 1 at 2.50 and 1 at 2.51 Å) and 6 Hf at 2.92 to 3.11 Å", "Ge1": "3 Rh (2 at 2.40 and 1 at 2.51 Å), 1 Ge at 2.46 Å and 5 Hf (1 at 2.80, 2 at 2.87 and 2 at 2.94 Å)", "Ge2": "1 Rh at 2.50 Å, 1 Ge at 2.61 Å and 7 Hf at 2.72 to 3.01 Å"}, "shortest_distances_of_other_pairs_Å": {"Rh–Rh": 3.21}, "lowest_mixture_of_other_formulas": [{"formula": "HfRhGe", "space_group": "Pnma", "share_of_atoms": 0.6, "formation_energy_eV_per_atom": -0.935, "structure_is_from": "the Materials Project"}, {"formula": "Hf5Ge4", "space_group": "Pnma", "share_of_atoms": 0.3, "formation_energy_eV_per_atom": -0.763, "structure_is_from": "the Materials Project"}, {"formula": "HfGe2", "space_group": "Cmcm", "share_of_atoms": 0.1, "formation_energy_eV_per_atom": -0.479, "structure_is_from": "the Materials Project"}], "energy_above_that_mixture_meV_per_atom": 35}, "notes_on_the_results": {"notes": ["No lower state came from starting with parallel or opposed spins."]}, "run_times": {"relaxation_and_ground_state": ["The learned potential PET-MAD, first guess at the structure, which DFT may not use (10 atoms): 11 s on 4 vCPUs (AMD EPYC).", "r²SCAN single point, 5 runs (10 atoms): from 24 s (240 k-points, light settings) to 28 s (64 k-points, spin-polarised) on 4 vCPUs (Intel Xeon), summing to 2.2 min.", "r²SCAN single point, 9 runs: from 5 s (10 atoms, 240 k-points, spin-polarised, light settings) to 41 s (20 atoms, 120 k-points, spin-polarised, light settings) on 16 vCPUs, summing to 2.8 min.", "r²SCAN relaxation (10 atoms, 240 k-points, 9 steps): 11 s on 16 vCPUs (AMD EPYC).", "r²SCAN single point with band energies (10 atoms, 288 k-points, bands at 346 k-points): 9 s on 16 vCPUs (AMD EPYC).", "r²SCAN single point with density of states (10 atoms, 135 k-points, 1,080-point k-mesh for the density of states): 8 s on 16 vCPUs (AMD EPYC).", "r²SCAN+SOC single point with density of states (10 atoms, 135 k-points, 1,080-point k-mesh for the density of states): 80 s on 16 vCPUs (Intel Xeon).", "Together these used 83 vCPU-minutes."]}}